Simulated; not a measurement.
{"formula": "Na8P8O24·6H2O", "space_group": "P-1", "property": "band gap", "method": {"name": "HSE06, without phonons or spin–orbit coupling, but for the values that name the coupling", "program": "dft"}, "notes": ["Coordinates of k are in the reciprocal axes of the conventional cell."], "structure": {"cell": {"a": 6.569, "b": 10.001, "c": 11.146, "alpha": 104.36, "beta": 101.36, "gamma": 90.88}, "sites": [["Na", "2i", 0.0058, 0.1576, 0.1326], ["Na", "2i", 0.2542, 0.5313, 0.9133], ["Na", "2i", 0.3167, 0.0573, 0.3913], ["Na", "2i", 0.431, 0.2183, 0.7409], ["H", "2i", 0.0407, 0.8806, 0.1462], ["H", "2i", 0.1882, 0.1039, 0.9126], ["H", "2i", 0.2251, 0.3092, 0.533], ["H", "2i", 0.4519, 0.3541, 0.5329], ["H", "2i", 0.463, 0.9754, 0.1219], ["H", "2i", 0.4579, 0.842, 0.0114], ["P", "2i", 0.0892, 0.7244, 0.3084], ["P", "2i", 0.1791, 0.8587, 0.5884], ["P", "2i", 0.2768, 0.4793, 0.1979], ["P", "2i", 0.4689, 0.7461, 0.761], ["O", "2i", 0.0224, 0.8869, 0.6688], ["O", "2i", 0.0459, 0.0897, 0.9224], ["O", "2i", 0.0549, 0.7698, 0.4514], ["O", "2i", 0.0877, 0.3908, 0.1251], ["O", "2i", 0.1203, 0.3204, 0.7726], ["O", "2i", 0.2222, 0.5914, 0.3172], ["O", "2i", 0.223, 0.8307, 0.282], ["O", "2i", 0.3163, 0.9731, 0.5769], ["O", "2i", 0.3206, 0.738, 0.6262], ["O", "2i", 0.3424, 0.7366, 0.8568], ["O", "2i", 0.3654, 0.2799, 0.5415], ["O", "2i", 0.3714, 0.136, 0.2076], ["O", "2i", 0.4034, 0.5489, 0.1302], ["O", "2i", 0.4285, 0.3977, 0.2839], ["O", "2i", 0.4675, 0.1096, 0.9036]], "relaxed_in": "r²SCAN", "starting_structure": "a measured one from the Crystallography Open Database"}, "values": {"band_gap_eV": 6.77, "gap_type": "indirect", "valence_top_at": "zone-boundary point k = (0, 0.5, −0.5)", "conduction_bottom_at": "Γ", "least_direct_gap_eV": 6.81, "least_direct_gap_at": "Γ", "band_gap_with_spin_orbit_eV": 6.77}, "ground_state": {"method": "r²SCAN", "program": "dft", "energy_above_hull_meV_per_atom": 30, "band_gap_eV": 5.63, "magnetic_order": "none"}, "notes_on_the_results": {"notes": ["Spin–orbit coupling doesn't change the gap in r²SCAN on this structure, and so is taken not to change HSE06's."], "on_the_method": {"known_error": "In our tests on 19 crystals other than halides to which it gave over 6 eV, HSE06 missed the measured gap, mostly an edge of absorption, by 0.65 eV on average, and was usually too narrow."}}, "run_times": {"this_property": ["HSE06 single point with band energies (58 atoms, 12 k-points, bands at 6 k-points): 39 s on 32 vCPUs (AMD EPYC).", "r²SCAN+SOC single point with band energies (58 atoms, 16 k-points, with a search for the band edges over many further k-points): 51 s on 16 vCPUs (AMD EPYC).", "Together these used 34 vCPU-minutes.", "Of these, the runs added for a study of the band edges with spin–orbit coupling (methods run: r²SCAN+SOC) used 14 vCPU-minutes.", "A calculation may also rest on runs that weren't added for it."]}}